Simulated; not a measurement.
{"formula": "Dy2V2O7", "space_group": "Fd-3m", "property": "phonon spectrum", "method": {"name": "harmonic phonons by finite displacements in r²SCAN+U", "program": "Our DFT code for the forces and phonopy 4.13 for the interpolation, with our own scripts for the force constants and sums", "known_error": "In our tests of r²SCAN, 11 of 136 crystals with a measured structure had an imaginary mode, and in 7 crystals whose lowest mode was at 20i to 73i cm⁻¹, VASP's lay within 9 cm⁻¹ of it."}, "notes": ["The force constants are from frozen waves at 3 distinct wavevectors, on a superlattice that is at least 14 Å across.", "The LO–TO splitting is from Born charges and ε∞ found by perturbation theory in our DFT code with PBEsol+U, on the crystal as relaxed in PBEsol+U, with a U of 2.4 eV on V, so the longitudinal modes and the highest frequency are less sure than the rest.", "The zone's boundary is listed only where a wave doubles the cell.", "The dispersion's lines are in the reciprocal axes of the conventional cell, and run from Γ up to the wave that doubles the primitive cell. A point with * is interpolated, which is least sure for the lowest branches, and can make a real mode imaginary. At ζ = 0 the longitudinal modes have their shift for that direction.", "A negative frequency is an imaginary one.", "Our tests of these vibrations against measurement had no crystal with a partly filled 4f shell in the core.", "The remaining notes are on the crystal's structure and ground state.", "Dy is calculated as trivalent, with its 4f electrons held in the core, so their moment and levels are left out. Its PAW file is pslibrary's, regenerated with an added f projector that was set by agreement with VASP.", "r²SCAN+U can choose the wrong magnetic order, or give one to a crystal that really has none.", "A U can give moments to a compound with one d electron that really has none, as it does the metal SrVO₃, and VO₂, whose ions really pair."], "caution": "Some of these results are doubtful; see the notes after them.", "structure": {"origin_choice": 2, "cell": {"a": 9.994}, "sites": [["Dy", "16c", 0, 0, 0], ["V", "16d", 0.5, 0.5, 0.5], ["O", "8a", 0.125, 0.125, 0.125], ["O", "48f", 0.4197, 0.125, 0.125]], "relaxed_in": "r²SCAN+U (U = 1 eV on V)", "starting_structure": "a calculated one from the Materials Project"}, "values": {"has_imaginary_modes": true, "most_imaginary_frequency_cm-1": -172, "most_imaginary_at": "X", "highest_frequency_cm-1": 765, "optical_frequencies_at_gamma_cm-1": [43, 43, 43, 69, 69, 69, 83, 83, 110, 110, 110, 127, 127, 127, 161, 161, 161, 172, 172, 172, 234, 234, 259, 290, 290, 290, 315, 315, 315, 317, 317, 317, 328, 328, 351, 353, 353, 353, 359, 359, 359, 442, 455, 455, 455, 459, 459, 459, 483, 483, 524, 542, 542, 542, 589, 589, 589, 605, 605, 605, 746, 746, 746], "frequencies_at_zone_boundary_cm-1": {"X": [-172, -172, 65, 65, 67, 67, 67, 67, 82, 82, 93, 93, 132, 132, 137, 137, 145, 145, 173, 173, 186, 186, 224, 224, 241, 241, 258, 258, 261, 261, 292, 292, 304, 304, 335, 335, 352, 352, 375, 375, 391, 391, 426, 426, 437, 437, 440, 440, 454, 454, 490, 490, 491, 491, 492, 492, 577, 577, 607, 607, 607, 607, 708, 708, 763, 763], "L": [35, 61, 61, 68, 68, 74, 74, 84, 86, 86, 109, 120, 120, 131, 131, 158, 158, 170, 183, 217, 217, 218, 225, 225, 229, 234, 254, 254, 272, 272, 280, 295, 298, 308, 308, 326, 326, 342, 342, 370, 376, 405, 405, 420, 430, 430, 430, 469, 470, 470, 474, 474, 494, 512, 512, 558, 558, 582, 587, 603, 612, 612, 664, 752, 752, 760]}, "dispersion_cm-1": {"(ζ, 0, 0)": {"ζ = 0": [0, 0, 0, 43, 43, 43, 69, 69, 83, 83, 91, 110, 110, 110, 127, 127, 146, 161, 161, 172, 172, 172, 234, 234, 259, 268, 290, 290, 290, 315, 315, 317, 317, 317, 327, 328, 328, 351, 353, 353, 359, 359, 359, 442, 455, 455, 455, 456, 459, 459, 483, 483, 524, 530, 542, 542, 589, 589, 589, 605, 605, 605, 662, 746, 746, 746], "ζ = 1/2*": [-47, -47, 45, 45, 51, 71, 71, 78, 83, 89, 103, 103, 122, 135, 135, 135, 149, 149, 167, 168, 168, 178, 230, 230, 235, 242, 244, 263, 289, 289, 291, 303, 313, 313, 331, 342, 342, 347, 349, 359, 361, 399, 399, 429, 440, 447, 447, 449, 466, 468, 468, 487, 499, 524, 524, 543, 571, 581, 581, 608, 608, 613, 681, 733, 756, 756], "ζ = 1": [-172, -172, 65, 65, 67, 67, 67, 67, 82, 82, 93, 93, 132, 132, 137, 137, 145, 145, 173, 173, 186, 186, 224, 224, 241, 241, 258, 258, 261, 261, 292, 292, 304, 304, 335, 335, 352, 352, 375, 375, 391, 391, 426, 426, 437, 437, 440, 440, 454, 454, 490, 490, 491, 491, 492, 492, 577, 577, 607, 607, 607, 607, 708, 708, 763, 763]}, "(ζ, ζ, 0)": {"ζ = 0": [0, 0, 0, 43, 43, 43, 69, 69, 83, 83, 91, 110, 110, 110, 127, 127, 146, 161, 161, 172, 172, 172, 234, 234, 259, 268, 290, 290, 290, 315, 315, 317, 317, 317, 327, 328, 328, 351, 353, 353, 359, 359, 359, 442, 455, 455, 455, 456, 459, 459, 483, 483, 524, 530, 542, 542, 589, 589, 589, 605, 605, 605, 662, 746, 746, 746], "ζ = 1/2*": [-77, 43, 55, 58, 63, 65, 76, 84, 84, 97, 105, 115, 126, 127, 135, 136, 152, 163, 175, 184, 194, 215, 219, 223, 232, 250, 257, 259, 260, 268, 292, 295, 299, 324, 327, 328, 340, 346, 347, 366, 387, 388, 407, 422, 422, 434, 441, 447, 471, 471, 478, 486, 492, 515, 520, 528, 560, 576, 587, 608, 608, 612, 683, 740, 753, 763], "ζ = 1": [-172, -172, 65, 65, 67, 67, 67, 67, 82, 82, 93, 93, 132, 132, 137, 137, 145, 145, 173, 173, 186, 186, 224, 224, 241, 241, 258, 258, 261, 261, 292, 292, 304, 304, 335, 335, 352, 352, 375, 375, 391, 391, 426, 426, 437, 437, 440, 440, 454, 454, 490, 490, 491, 491, 492, 492, 577, 577, 607, 607, 607, 607, 708, 708, 763, 763]}, "(ζ, ζ, ζ)": {"ζ = 0": [0, 0, 0, 43, 43, 43, 69, 69, 83, 83, 91, 110, 110, 110, 127, 127, 146, 161, 161, 172, 172, 172, 234, 234, 259, 268, 290, 290, 290, 315, 315, 317, 317, 317, 327, 328, 328, 351, 353, 353, 359, 359, 359, 442, 455, 455, 455, 456, 459, 459, 483, 483, 524, 530, 542, 542, 589, 589, 589, 605, 605, 605, 662, 746, 746, 746], "ζ = 1/4*": [39, 45, 45, 53, 53, 70, 77, 77, 83, 83, 109, 121, 121, 129, 129, 134, 164, 164, 171, 171, 172, 174, 238, 238, 242, 261, 261, 264, 272, 297, 297, 307, 322, 322, 327, 327, 327, 340, 340, 355, 369, 396, 396, 431, 437, 437, 442, 465, 465, 465, 477, 477, 501, 531, 531, 561, 570, 570, 588, 607, 609, 609, 664, 749, 749, 753], "ζ = 1/2": [35, 61, 61, 68, 68, 74, 74, 84, 86, 86, 109, 120, 120, 131, 131, 158, 158, 170, 183, 217, 217, 218, 225, 225, 229, 234, 254, 254, 272, 272, 280, 295, 298, 308, 308, 326, 326, 342, 342, 370, 376, 405, 405, 420, 430, 430, 430, 469, 470, 470, 474, 474, 494, 512, 512, 558, 558, 582, 587, 603, 612, 612, 664, 752, 752, 760]}}, "density_of_states": {"bin_width_cm-1": 40, "percent_of_modes": [1, 9, 7, 8, 6, 5, 7, 7, 8, 4, 7, 6, 6, 3, 3, 5, 1, 1, 3, 1], "percent_imaginary": 1.9}, "mean_frequency_cm-1": null, "zero_point_energy_meV_per_atom": null, "vibrational_entropy_J_per_K_mol_atoms": null, "isochoric_heat_capacity_J_per_K_mol_atoms": null}, "ground_state": {"method": "r²SCAN+U", "program": "our DFT code", "energy_above_hull_meV_per_atom": 46, "magnetic_order_without_4f_moments": "ferromagnetic"}, "notes_on_the_results": {"notes": ["There are imaginary modes at 1 of the 3 wavevectors that were calculated. The lowest calculated mode is 172i cm⁻¹ at X. It has 81% of its kinetic energy on O and 15% on V. O moves furthest. So the crystal would distort at 0 K, unless zero-point motion prevents it. Heat can make such a structure stable, which harmonic phonons can't show.", "The optical frequencies at Γ are without the shift of the longitudinal modes, which takes none above the highest.", "The sums over the modes don't count as values, since they need every mode to be real. With every imaginary mode, which is 1.9% of all, taken as a real one of the same size, the sums over the zone give a mean frequency of 327 cm⁻¹, a zero-point energy of 60.7 meV per atom, and at 298 K an entropy of 22.5 and a heat capacity of 19.7 J/(K·mol of atoms). The lowest gap in the spectrum runs from 614 to 662 cm⁻¹.", "The forces are those of its calculated ferromagnetic order at 0 K.", "The remaining notes are on the crystal's structure and ground state.", "Learned potentials relaxed some other structures of this formula and put them higher, and DFT didn't calculate them, so one may still be lower."]}, "run_times": {"this_property": ["Our DFT code, r²SCAN+U single point (22 atoms, 6×6×6 k-mesh, spin-polarised): 53 s on 4 vCPUs (AMD EPYC).", "Our DFT code, r²SCAN+U single point, 19 runs (spin-polarised): from 79 s (22 atoms, 6×6×6 k-mesh) to 5.5 min (44 atoms, 108 k-points) on 16 vCPUs, summing to 59 min.", "Our DFT code, PBEsol+U single point, 5 runs (22 atoms, spin-polarised): from 8 s (3×3×3 k-mesh, light settings) to 29 s (6×6×6 k-mesh) on 4 vCPUs (AMD EPYC), summing to 96 s.", "Our DFT code, PBEsol+U single point (22 atoms, 4×4×4 k-mesh, spin-polarised): 19 s on 16 vCPUs (AMD EPYC).", "Our DFT code, PBEsol+U search for the lowest filling of the orbitals, 2 runs (22 atoms, 2×2×2 k-mesh, spin-polarised, light settings): 6 to 37 s each on 4 vCPUs (AMD EPYC).", "Our DFT code, PBEsol+U relaxation (22 atoms, 4×4×4 k-mesh, spin-polarised, 5 steps): 68 s on 4 vCPUs (AMD EPYC).", "Our DFT code, PBEsol+U single point with band energies (22 atoms, 6×6×6 k-mesh, bands at 30 k-points, spin-polarised): 11 s on 16 vCPUs (AMD EPYC).", "Our DFT code, PBEsol+U single point with band energies (22 atoms, 6×6×6 k-mesh, bands at 12 k-points, spin-polarised): 43 s on 4 vCPUs (AMD EPYC).", "Our DFT code, PBEsol+U DFPT permittivity and Born charges with their ground state (22 atoms, 5×5×5 k-mesh, 6×6×6 k-mesh for the field's response in a reduced basis, spin-polarised): 2.2 min on 16 vCPUs (AMD EPYC).", "phonopy, phonon spectrum and thermal properties from given force constants (22 atoms): 4 s on 4 vCPUs (AMD EPYC).", "phonopy, phonon density of states from given force constants (22 atoms): 3 s on 4 vCPUs (AMD EPYC).", "phonopy, phonon dispersion from given force constants (22 atoms): 2 s on 4 vCPUs (AMD EPYC).", "Together these used 17 vCPU-hours."]}}